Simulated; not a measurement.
{"formula": "Ti3NiC", "space_group": "Cmcm", "property": "orbital make-up of the electronic states", "method": {"name": "r²SCAN, with Löwdin's projections of the states", "program": "our DFT code", "known_error": "In our tests on 61 crystals, our DFT code and VASP agreed within 0.05 eV on a centre and 1 point on a share nine times in ten, but another choice of orbitals often changes a share by 10 to 60% of itself, and typically moves a centre by 0.1 eV, or by 0.3 for an early metal's d and 0.7 for a metal's p."}, "notes": ["Our DFT code projects the states on free atoms' orbitals, made orthogonal by Löwdin's method, and our own script averages over energy, so counts and shares are approximate.", "A shell's centre is the mean energy of the middle 80% of its filled states, over all its element's atoms, and its marks are the means around their 10% and 90% points. Its count includes its share of the bonds, so a formally empty shell has one too.", "Energies are from the Fermi level, and states are counted down to −12 eV, or −17 for Ti 3d and C 2p. A shell may have gaps between its marks, so its centre is a mean and needn't be a level. Weight in a distant band can pull a mark far out, and the centre too.", "Densities of states are of both spins, and are converged to about 5%, except beside narrow peaks and in dips. Those at the Fermi level are averaged over about 0.1 eV, so beside a steep edge they take in its tail.", "The rest of the states lies in shells that aren't named, such as most elements' outer s, or in no orbital, as between the atoms. Most metals' empty p shells aren't projected on, so their neighbours' counts and shares take in part of that weight."], "structure": {"cell": {"a": 3.052, "b": 10.492, "c": 8.217}, "sites": [["Ti", "4c", 0, 0.0616, 0.25], ["Ti", "8f", 0, 0.3703, 0.0608], ["Ni", "4c", 0, 0.7494, 0.25], ["C", "4a", 0, 0, 0]], "relaxed_in": "r²SCAN", "starting_structure": "a calculated one from the Alexandria database"}, "values": {"filled_shells": {"Ti 3d": {"electrons_per_atom": 2.8, "centre_eV": -1.87, "lower_mark_eV": -4.8, "upper_mark_eV": -0.3}, "Ni 3d": {"electrons_per_atom": 8.8, "centre_eV": -2.4, "lower_mark_eV": -3.1, "upper_mark_eV": -1.4}, "C 2p": {"electrons_per_atom": 3.4, "centre_eV": -3.29, "lower_mark_eV": -4.7, "upper_mark_eV": -1.7}}, "states_at_the_fermi_level_per_eV_per_atom": 0.66, "mean_states_per_eV_per_atom_in_ranges_from_the_fermi_level": {"−1.5 to 0 eV": 0.81, "−0.3 to 0 eV": 0.87, "0 to 0.3 eV": 0.51, "0 to 1.5 eV": 0.78}, "shares_at_the_fermi_level_percent": {"Ti 3d": 71, "Ni 3d": 15, "C 2p": 2, "the rest": 13}, "states_at_the_fermi_level_per_eV_per_atom_of_its_element": {"Ti 3d": 0.78, "Ni 3d": 0.49, "C 2p": 0.063}}, "ground_state": {"method": "r²SCAN", "program": "our DFT code", "energy_above_hull_meV_per_atom": 18, "magnetic_order": "none"}, "notes_on_the_results": {"notes": ["Within 1.5 eV of the Fermi level the density of states, per eV and atom and averaged over about 0.1 eV, is highest (1.27) at +1.20 eV. It stays above half of that from +0.53 to +1.43 eV. Within 1.5 eV of the Fermi level it is lowest (0.32) at the lower end of that range."]}, "run_times": {"this_property": ["Our DFT code, r²SCAN single point with density of states (10 atoms, 720 k-points, 3,872-point k-mesh for the density of states): 40 s on 16 vCPUs (AMD EPYC)."]}}